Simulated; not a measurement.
{"material": "amorphous B₀.₈Mg₀.₂O₁.₄ on GaN", "family": "amorphous insulators on GaN and silicon carbide", "design": {"channel": "GaN", "host": "B", "guest": "Mg", "share": 0.2, "nitrogen": 0}, "what": "one cell of amorphous B₀.₈Mg₀.₂O₁.₄", "formula": "Mg11B44O77", "method": "Quenched from the melt with the learned potential PET-MAD, which also gave the vibrations, and relaxed with its cell in r²SCAN (our DFT code). The gap with vibrations is from one snapshot, so its difference from the gap at rest is noisy. A gap is at Γ. It passes over one filled level for every 20 anions, and up to as many empty ones that are spread over fewer than ten atoms. The optical permittivity is from r²SCAN in VASP.", "check_against_measurements": {"summary": "Barriers for holes were compared with 18 photoemission values from three groups, mostly of simple oxides on GaN. A change of insulator within one group's values was 0.63 eV off, against 1.03 eV for predicting no change, but among the metal oxides alone it was hardly better than predicting no change. Barriers for electrons failed the same check (1.6 eV off, no better than no change), and oxynitrides, the interface's own dipole and the other properties are unchecked.", "properties": {"barrier for holes": {"bar": "missed, with an error in a change of 0.63 eV, where 0.5 was allowed and predicting no change gives 1.03", "least_change_taken_as_resolved": "0.65 eV"}}, "failed": {"barrier for electrons": "an error in a change of 1.63 eV, against a bar of 0.50 and 1.60 for predicting no change"}}, "known_limit": "Against 12 measured cases on GaN and SiC, ten of this method's conduction edges were within about 0.8 eV, as often high as low. MgO's was about 3 eV too low, and that of an oxide of Al and Ti 1.5 eV too high. So a change in the barrier for electrons between insulators was no better than predicting none.", "caveats": ["By our own rule, a cell is partly crystallised if its cations' strongest Bragg peak is over half a perfect crystal's. Glassy ones have 0.15 to 0.4 of it, and some lie between.", "The hybrid's gaps of these glasses can miss those of real films by about 2 eV either way. Silica's is 9.9 eV against a measured 8.9 (Afanas'ev and Stesmans, 2000), and MgO's barriers on GaN are 2.3 eV for holes and 0.1 for electrons, against a measured 1.2 and 2.8 (Supardan and colleagues, 2019)."], "quench_ps": 14.4, "partly_crystallised": false, "density_g_cm3": 1.903, "optical_permittivity_zz": 2.158, "gap_ev": {"r2scan": 5.228, "hse06": 6.365, "dielectric_dependent_pbe0": 9.254, "dielectric_dependent_pbe0_with_vibrations": 8.965}, "cations": {"B": {"anions_around": 3.045, "median_bond_angstrom": 1.375}, "Mg": {"anions_around": 4.909, "median_bond_angstrom": 2.03}}, "largest_force_left_ev_angstrom": 0.491, "structure_from_learned_potential": {"lattice_angstrom": [[12.595, 0.0, 0.0], [0.0, 12.595, 0.0], [0.0, 0.0, 12.595]], "sites_fractional": [["B", 0.946, 0.6257, 0.4583], ["O", 0.1605, 0.2639, 0.3662], ["B", 0.8281, 0.042, 0.4041], ["O", 0.6108, 0.4234, 0.1116], ["O", 0.9225, 0.4037, 0.7854], ["O", 0.5452, 0.0626, 0.9488], ["B", 0.8452, 0.0475, 0.5776], ["O", 0.4747, 0.3399, 0.2113], ["O", 0.8063, 0.3578, 0.4371], ["B", 0.6387, 0.0346, 0.889], ["Mg", 0.9261, 0.8373, 0.513], ["O", 0.8431, 0.1083, 0.9659], ["B", 0.6681, 0.3258, 0.6916], ["B", 0.5896, 0.5644, 0.2998], ["B", 0.5421, 0.7715, 0.6126], ["B", 0.0179, 0.6118, 0.8006], ["B", 0.0352, 0.0413, 0.5268], ["O", 0.0437, 0.1254, 0.4321], ["O", 0.5677, 0.014, 0.1334], ["Mg", 0.6266, 0.1154, 0.6896], ["O", 0.6749, 0.5487, 0.7914], ["B", 0.4185, 0.3203, 0.1193], ["B", 0.5621, 0.4042, 0.2065], ["B", 0.5536, 0.4087, 0.0197], ["B", 0.6365, 0.8468, 0.2828], ["O", 0.7926, 0.3001, 0.2444], ["O", 0.346, 0.5893, 0.9045], ["B", 0.526, 0.7101, 0.1761], ["O", 0.8837, 0.7095, 0.4523], ["O", 0.9015, 0.8139, 0.6771], ["O", 0.8961, 0.5281, 0.4994], ["B", 0.7942, 0.0174, 0.0167], ["O", 0.6138, 0.839, 0.6586], ["O", 0.9108, 0.0309, 0.3294], ["O", 0.5837, 0.7974, 0.201], ["O", 0.6855, 0.9418, 0.2609], ["O", 0.3102, 0.9749, 0.9224], ["O", 0.0231, 0.7191, 0.7858], ["O", 0.7794, 0.33, 0.6915], ["B", 0.6248, 0.4625, 0.8319], ["B", 0.3246, 0.6321, 0.8177], ["B", 0.8152, 0.7837, 0.7385], ["Mg", 0.8293, 0.1541, 0.2332], ["O", 0.3298, 0.8015, 0.992], ["O", 0.7653, 0.1004, 0.6204], ["O", 0.017, 0.5479, 0.7137], ["B", 0.3537, 0.699, 0.6291], ["B", 0.714, 0.6444, 0.83], ["O", 0.2131, 0.8587, 0.4944], ["O", 0.7976, 0.7296, 0.1179], ["O", 0.3039, 0.1441, 0.9946], ["O", 0.5307, 0.6133, 0.22], ["O", 0.0054, 0.8116, 0.0206], ["O", 0.9911, 0.1795, 0.2536], ["O", 0.755, 0.0554, 0.1288], ["B", 0.9869, 0.4434, 0.7077], ["B", 0.1715, 0.4958, 0.1377], ["O", 0.8994, 0.4457, 0.3256], ["O", 0.4597, 0.3526, 0.023], ["O", 0.8373, 0.2583, 0.8598], ["O", 0.0327, 0.9983, 0.0603], ["Mg", 0.1652, 0.1119, 0.719], ["O", 0.5737, 0.7113, 0.5279], ["Mg", 0.7419, 0.2301, 0.5188], ["O", 0.6344, 0.6193, 0.3801], ["B", 0.072, 0.2848, 0.6412], ["B", 0.2667, 0.8807, 0.9444], ["Mg", 0.0281, 0.5377, 0.2873], ["O", 0.8618, 0.9246, 0.0291], ["B", 0.5348, 0.9943, 0.0303], ["Mg", 0.7545, 0.8095, 0.9892], ["O", 0.9498, 0.0695, 0.5947], ["O", 0.0185, 0.5707, 0.9007], ["B", 0.6166, 0.7142, 0.4302], ["O", 0.1631, 0.8569, 0.9311], ["O", 0.3201, 0.2764, 0.1273], ["O", 0.7707, 0.1311, 0.3946], ["O", 0.141, 0.681, 0.9967], ["O", 0.1632, 0.0887, 0.8784], ["O", 0.6393, 0.8103, 0.3835], ["O", 0.0723, 0.2309, 0.7306], ["O", 0.3166, 0.1153, 0.7098], ["Mg", 0.1164, 0.2832, 0.2235], ["O", 0.2588, 0.5524, 0.1535], ["B", 0.8267, 0.3579, 0.3204], ["B", 0.8774, 0.6802, 0.1516], ["B", 0.144, 0.9298, 0.5159], ["B", 0.4309, 0.8125, 0.0345], ["O", 0.1499, 0.2172, 0.0818], ["O", 0.0556, 0.7554, 0.599], ["O", 0.1199, 0.4974, 0.0363], ["O", 0.6939, 0.1322, 0.8485], ["O", 0.1382, 0.0264, 0.5794], ["B", 0.0001, 0.7586, 0.6858], ["B", 0.1005, 0.7831, 0.9809], ["O", 0.4926, 0.0779, 0.6254], ["B", 0.9886, 0.1119, 0.3342], ["O", 0.4504, 0.7222, 0.0952], ["O", 0.6097, 0.375, 0.7685], ["B", 0.2561, 0.2136, 0.0635], ["O", 0.5983, 0.4569, 0.2954], ["O", 0.1266, 0.2445, 0.5532], ["O", 0.4445, 0.7557, 0.6555], ["B", 0.7893, 0.166, 0.8896], ["B", 0.9716, 0.9177, 0.0388], ["O", 0.4953, 0.8924, 0.0146], ["O", 0.6081, 0.9791, 0.7885], ["B", 0.1179, 0.2229, 0.4489], ["O", 0.0253, 0.3838, 0.6264], ["O", 0.5888, 0.4602, 0.9331], ["B", 0.6676, 0.0036, 0.1724], ["O", 0.7061, 0.9702, 0.9586], ["O", 0.0371, 0.9383, 0.4747], ["O", 0.6837, 0.6987, 0.9136], ["Mg", 0.0613, 0.1261, 0.99], ["O", 0.1173, 0.4383, 0.2125], ["B", 0.0895, 0.5817, 0.9807], ["Mg", 0.1664, 0.7083, 0.5013], ["O", 0.7548, 0.866, 0.777], ["Mg", 0.3039, 0.6426, 0.0444], ["O", 0.6251, 0.2619, 0.6183], ["B", 0.2562, 0.072, 0.9272], ["O", 0.2974, 0.6752, 0.7315], ["O", 0.9558, 0.6291, 0.1861], ["B", 0.4034, 0.096, 0.6659], ["B", 0.8705, 0.4513, 0.435], ["O", 0.797, 0.6818, 0.7618], ["O", 0.0496, 0.6157, 0.4222], ["O", 0.8259, 0.9729, 0.4916], ["B", 0.8465, 0.329, 0.7781], ["O", 0.3095, 0.6661, 0.5433], ["B", 0.6544, 0.8926, 0.7435]]}, "structure_after_r2scan": {"lattice_angstrom": [[11.196, 0.09, 0.632], [0.09, 12.123, -0.079], [0.632, -0.079, 12.736]], "sites_fractional": [["B", 0.9378, 0.6054, 0.5004], ["O", 0.2397, 0.2027, 0.2675], ["B", 0.858, 0.0205, 0.412], ["O", 0.5888, 0.4787, 0.1234], ["O", 0.0106, 0.3352, 0.7299], ["O", 0.5311, 0.0933, 0.004], ["B", 0.9321, 0.0468, 0.5728], ["O", 0.4155, 0.3758, 0.181], ["O", 0.7841, 0.3394, 0.4591], ["B", 0.623, 0.0435, 0.9339], ["Mg", 0.9737, 0.8183, 0.5089], ["O", 0.8581, 0.114, 0.994], ["B", 0.6864, 0.3394, 0.7404], ["B", 0.4898, 0.6025, 0.322], ["B", 0.4991, 0.7583, 0.677], ["B", 0.0292, 0.5768, 0.7817], ["B", 0.1264, 0.0022, 0.4634], ["O", 0.1105, 0.0795, 0.3727], ["O", 0.5212, 0.0492, 0.1854], ["Mg", 0.708, 0.0977, 0.7237], ["O", 0.655, 0.5965, 0.7853], ["B", 0.4047, 0.3444, 0.0782], ["B", 0.5033, 0.4479, 0.2022], ["B", 0.5745, 0.4507, 0.021], ["B", 0.5707, 0.8794, 0.3261], ["O", 0.778, 0.2991, 0.2655], ["O", 0.3603, 0.6148, 0.9826], ["B", 0.4217, 0.7671, 0.2271], ["O", 0.8731, 0.6968, 0.5163], ["O", 0.9478, 0.8575, 0.7158], ["O", 0.8812, 0.5025, 0.5367], ["B", 0.7911, 0.0247, 0.0511], ["O", 0.5637, 0.8354, 0.7249], ["O", 0.9331, 0.9921, 0.3204], ["O", 0.4972, 0.8446, 0.2545], ["O", 0.6492, 0.9617, 0.2937], ["O", 0.2767, 0.983, 0.8956], ["O", 0.036, 0.694, 0.7907], ["O", 0.801, 0.3627, 0.7699], ["B", 0.6334, 0.5009, 0.8373], ["B", 0.3402, 0.586, 0.8924], ["B", 0.829, 0.8335, 0.7423], ["Mg", 0.8306, 0.1501, 0.2524], ["O", 0.2265, 0.8565, 0.0344], ["O", 0.8592, 0.1174, 0.6282], ["O", 0.0375, 0.529, 0.6866], ["B", 0.3398, 0.6191, 0.7083], ["B", 0.7029, 0.691, 0.8242], ["O", 0.2873, 0.7767, 0.4507], ["O", 0.7528, 0.7351, 0.148], ["O", 0.3171, 0.1736, 0.8968], ["O", 0.4248, 0.6591, 0.2521], ["O", 0.9611, 0.8009, 0.9535], ["O", 0.0092, 0.1473, 0.2292], ["O", 0.7364, 0.0687, 0.1546], ["B", 0.0546, 0.4164, 0.6621], ["B", 0.1209, 0.4906, 0.132], ["O", 0.8773, 0.4523, 0.3526], ["O", 0.4841, 0.3813, 0.9979], ["O", 0.9045, 0.2175, 0.8494], ["O", 0.0678, 0.9701, 0.9725], ["Mg", 0.2235, 0.0864, 0.6385], ["O", 0.5199, 0.7337, 0.5735], ["Mg", 0.7318, 0.1983, 0.5376], ["O", 0.531, 0.6475, 0.4081], ["B", 0.1647, 0.2907, 0.5284], ["B", 0.1885, 0.9093, 0.934], ["Mg", 0.0293, 0.5455, 0.2988], ["O", 0.8749, 0.9351, 0.0666], ["B", 0.4761, 0.0432, 0.0894], ["Mg", 0.7588, 0.8105, 0.0146], ["O", 0.0559, 0.0428, 0.5611], ["O", 0.0194, 0.519, 0.8724], ["B", 0.5356, 0.7417, 0.4681], ["O", 0.1607, 0.8217, 0.8652], ["O", 0.3086, 0.2832, 0.0595], ["O", 0.7894, 0.1106, 0.4092], ["O", 0.1091, 0.66, 0.9644], ["O", 0.1667, 0.1021, 0.7934], ["O", 0.5722, 0.8407, 0.4246], ["O", 0.2345, 0.2237, 0.5735], ["O", 0.3909, 0.0412, 0.6528], ["Mg", 0.1368, 0.2571, 0.1649], ["O", 0.1509, 0.5898, 0.172], ["B", 0.8084, 0.3561, 0.3429], ["B", 0.8322, 0.6933, 0.1991], ["B", 0.2289, 0.8702, 0.4549], ["B", 0.3172, 0.8869, 0.0922], ["O", 0.1372, 0.2067, 0.0128], ["O", 0.0901, 0.7539, 0.6103], ["O", 0.1113, 0.4741, 0.0232], ["O", 0.7062, 0.1353, 0.8775], ["O", 0.2489, 0.9815, 0.4863], ["B", 0.0303, 0.7696, 0.702], ["B", 0.0705, 0.7498, 0.8983], ["O", 0.6111, 0.0674, 0.6007], ["B", 0.0226, 0.0705, 0.3007], ["O", 0.3395, 0.796, 0.1571], ["O", 0.5988, 0.412, 0.7804], ["B", 0.2559, 0.2215, 0.9832], ["O", 0.5058, 0.4925, 0.3012], ["O", 0.1274, 0.2707, 0.4286], ["O", 0.4141, 0.7024, 0.7382], ["B", 0.8141, 0.1597, 0.9084], ["B", 0.9721, 0.9045, 0.9977], ["O", 0.3736, 0.9831, 0.086], ["O", 0.5734, 0.9869, 0.8464], ["B", 0.1748, 0.1957, 0.3557], ["O", 0.1187, 0.392, 0.5711], ["O", 0.6493, 0.495, 0.9435], ["B", 0.633, 0.0261, 0.2088], ["O", 0.7033, 0.974, 0.9902], ["O", 0.1075, 0.8885, 0.4282], ["O", 0.6705, 0.746, 0.9125], ["Mg", 0.0424, 0.1296, 0.9184], ["O", 0.085, 0.4101, 0.1993], ["B", 0.0786, 0.5508, 0.9564], ["Mg", 0.1966, 0.6506, 0.5206], ["O", 0.7482, 0.9205, 0.7536], ["Mg", 0.2305, 0.6928, 0.0766], ["O", 0.6701, 0.253, 0.6784], ["B", 0.2569, 0.0841, 0.8554], ["O", 0.3088, 0.5515, 0.8036], ["O", 0.9125, 0.6527, 0.2481], ["B", 0.4987, 0.0549, 0.6237], ["B", 0.8504, 0.4374, 0.462], ["O", 0.7988, 0.7277, 0.7541], ["O", 0.0522, 0.5975, 0.4458], ["O", 0.881, 0.9665, 0.5048], ["B", 0.9037, 0.3071, 0.7789], ["O", 0.2947, 0.5967, 0.6224], ["B", 0.6226, 0.9051, 0.782]]}, "run_times": ["r²SCAN and HSE06 on the channel's crystal in our DFT code (4 atoms): 11 s on 16 vCPUs (Intel Xeon).", "melt, quench and vibrations of the glass with PET-MAD, 6 runs (132 atoms): 3,527 to 3,620 s each on 4 vCPUs (AMD EPYC).", "r²SCAN relaxation of the glass in our DFT code, 6 runs (132 atoms): 134 to 739 s each on 16 vCPUs (AMD EPYC, Intel Xeon).", "levels of the glass in our DFT code, once with HSE06 and twice with dielectric-dependent PBE0, 6 runs (132 atoms): 233 to 580 s each on 16 vCPUs (AMD EPYC, Intel Xeon).", "melt and quench of the insulator on the channel with PET-MAD, 10 runs (321 atoms): 1,649 to 3,174 s each on 16 vCPUs (AMD EPYC, Intel Xeon).", "r²SCAN relaxation of the stack in our DFT code, 10 runs (411 atoms): 580 to 1,774 s each on 16 vCPUs (Intel Xeon)."]}